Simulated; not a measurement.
{"formula": "Y4PS3", "space_group": "Pm-3m", "property": "Bader charges", "method": {"name": "r²SCAN, with Bader's analysis of the density", "program": "our DFT code", "known_error": "In our tests on over 100 crystals, our DFT code's and VASP's mean charges of an element differed by 0.01 e in the median, and by about 0.3 e at most, in perchlorates, where our DFT code's match a calculation with all the electrons."}, "notes": ["A Bader charge is not an oxidation state: in a salt it's usually smaller, and in an alloy it also counts how the atoms share the space.", "Our own script averages the atoms' charges, and gives any maximum of the density on a bond between two like atoms of a non-metal or metalloid to those atoms.", "Electrons between the atoms, as in an electride, count as an atom's unless the density has a maximum there."], "values": {"mean_charges_e": {"Y": 1.77, "P": -2.05, "S": -1.68}, "mean_basin_volumes_Å3": {"Y": 15.2, "P": 30.2, "S": 27.1}}, "structure": {"cell": {"a": 5.563}, "sites": [["Y", "1a", 0, 0, 0], ["Y", "3c", 0, 0.5, 0.5], ["P", "1b", 0.5, 0.5, 0.5], ["S", "3d", 0.5, 0, 0]], "relaxed_in": "r²SCAN", "starting_structure": "a calculated one from the Alexandria database"}, "ground_state": {"method": "r²SCAN", "program": "our DFT code", "energy_above_hull_meV_per_atom": 1, "magnetic_order": "none"}, "run_times": {"this_property": ["Our DFT code, r²SCAN single point with Bader charges (8 atoms, 500 k-points): 7 s on 4 vCPUs (AMD EPYC)."]}}